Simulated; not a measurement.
{"formula": "Ac2SeO6", "space_group": "Fm-3m", "property": "effective masses", "method": {"name": "r²SCAN without spin–orbit coupling or phonons, as the bare bands' conductivity masses, averaged over each edge's carriers at 300 K", "program": "The DFT code and BoltzTraP2 26.3.1", "known_error": "In our tests against HSE06 with spin–orbit coupling, r²SCAN's mean masses were 8% off for the electrons of 12 semiconductors and 13% off for the holes of nine, which were mostly too light."}, "notes": ["The distance to the next band is the least at one k-point, among the states within 0.1 eV of the edge.", "The remaining notes are on the crystal's structure and ground state.", "The gap in r²SCAN is typically 20 to 30% too narrow, by our tests."], "caution": "The crystal's structure or ground state is in some doubt; see the notes after the results.", "values": {"electron_mass_mₑ": 0.51, "electron_density_of_states_mass_mₑ": 0.49, "effective_density_of_conduction_states_at_300_K_per_cm3": 8.7e+18, "conduction_bottom_at": "Γ", "distance_to_the_next_conduction_band_eV": 1.39, "hole_mass_mₑ": 2.6, "hole_density_of_states_mass_mₑ": 14, "effective_density_of_valence_states_at_300_K_per_cm3": 1.3e+21, "valence_top_at": "X", "distance_to_the_next_valence_band_eV": 0.0}, "structure": {"cell": {"a": 7.849}, "sites": [["Ac", "8c", 0.25, 0.25, 0.25], ["Se", "4a", 0, 0, 0], ["O", "24e", 0.2291, 0, 0]], "relaxed_in": "r²SCAN", "starting_structure": "a calculated one from the Alexandria database"}, "ground_state": {"method": "r²SCAN", "program": "dft", "energy_above_hull_meV_per_atom": 37, "magnetic_order": "none"}, "notes_on_the_results": {"notes": ["The valence band comes within 0.02 eV of its top at Γ too.", "The remaining notes are on the crystal's structure and ground state.", "The crystal's relaxation began in space group C2/m with 9 atoms in the primitive cell, and ended within 0.03 Å of the higher symmetry of space group Fm-3m.", "The crystal lies 37 meV per atom above another structure of this formula, one built by analogy with a form of La₂SO₆, in space group C2/c."]}, "run_times": {"this_property": ["r²SCAN single point with band energies, 4 runs (9 atoms, 4×4×4 k-mesh): from 6 s (bands at 1 k-point) to 24 s (bands at 129 k-points) on 4 vCPUs (Intel Xeon), summing to 50 s.", "r²SCAN single point with band energies, 3 runs (9 atoms, 4×4×4 k-mesh): from 12 s to 20 s (both of those: bands at 320 k-points) on 16 vCPUs (Intel Xeon), summing to 51 s.", "BoltzTraP2, band interpolation and Boltzmann transport (9 atoms, 7 bands, 462 irreducible k-points): 19 s on 4 vCPUs (AMD EPYC).", "Together these used 18 vCPU-minutes."]}}